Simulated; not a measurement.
{"formula": "Hg·NH3", "space_group": "Aem2", "property": "band gap", "method": {"name": "HSE06, without phonons or spin–orbit coupling, but for the values that name the coupling", "program": "dft", "known_error": "In our tests HSE06 closed several narrow gaps, of up to 0.3 eV, and an optical one of 0.75 eV. A zero can also be false where the real crystal has a lower symmetry."}, "notes": ["The calculation keeps the crystal's symmetry, so it could miss a gap that needs orbitals or charges to order, or atoms to pair."], "caution": "The crystal's structure or ground state is in some doubt; see the notes after the results.", "values": {"band_gap_eV": 0.0, "band_gap_with_spin_orbit_eV": 0.0}, "structure": {"cell": {"a": 11.291, "b": 4.837, "c": 4.177}, "sites": [["Hg", "4c", 0.1153, 0.25, 0], ["N", "4c", 0.3813, 0.25, 0.4246], ["H", "4c", 0.4703, 0.25, 0.4646], ["H", "8d", 0.3502, 0.0813, 0.5444]], "relaxed_in": "r²SCAN+rVV10", "starting_structure": "a calculated one from the Alexandria database"}, "ground_state": {"method": "r²SCAN+rVV10", "program": "dft", "energy_above_hull_meV_per_atom": 45, "band_gap_eV": 0.0, "band_gap_with_spin_orbit_eV": 0.0, "magnetic_order": "none"}, "notes_on_the_results": {"notes": ["When HSE06 is made self-consistent with spin–orbit coupling, there is still no gap.", "The remaining notes are on the crystal's structure and ground state.", "The crystal's relaxation moved far from the starting structure."]}, "run_times": {"this_property": ["HSE06 single point with band energies (10 atoms, 168 k-points, bands at 5 k-points): 25 s on 16 vCPUs (Intel Xeon).", "r²SCAN+SOC single point with band energies (10 atoms, 256 k-points, with a search for the band edges over many further k-points): 14 s on 16 vCPUs (Intel Xeon).", "HSE06+SOC single point with band energies (10 atoms, 168 k-points, bands at 3 k-points): 3.3 min on 16 vCPUs (Intel Xeon).", "r²SCAN single point, 2 runs (10 atoms): 10 s (72 k-points) and 26 s (800 k-points) on 4 vCPUs (Intel Xeon).", "r²SCAN single point with band energies (10 atoms, 384 k-points, bands at 346 k-points): 14 s on 16 vCPUs (AMD EPYC).", "Together these used 70 vCPU-minutes."]}}